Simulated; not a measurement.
{"fragment": "I2", "formula": "I2", "face": "ZrSi₂(021)", "about": "Part of a network of reactions for the thermal atomic layer deposition of ZrSi2 on itself. The slab was cut from the crystal at rev-vdW-DF2's lattice (a = 3.698, b = 14.789, c = 3.674 Å), and is 8.9 Å thick, with its lowest 56% of atoms held and Si outermost. In rev-vdW-DF2 it had the lowest surface energy, by only 2.8%, of 36 endings of 9 low-index faces that aren't polar, each in its smallest cell, at chemical potentials midway between those of the film's equilibria with its two neighbouring solids. In rev-vdW-DF2's tests of this slab with Cl, CO and an adatom, a finer k-mesh than the energies' moved an energy of adsorption by up to 0.02 eV (1.3%), a wider cell (where the site was the same) by 0.03 eV (2.3%), and more held layers by 0.10 eV (7.1%), where the percentages are of those energies' mean size. By rev-vdW-DF2's static energies this ending would take up more Si even at the film's Si-poor limit, so a lone fragment here binds to a face that would probably be partly covered.", "method": "Plane-wave PAW DFT. rev-vdW-DF2 made the structures and vibrations, from starts that learned potentials proposed, and r²SCAN+rVV10, optB88-vdW and RPBE are single points on those structures. optB88-vdW is close kin to rev-vdW-DF2, so their agreement shows little, and RPBE has no dispersion, so it binds large fragments too weakly. A star marks what is adsorbed. Each fragment is alone in its cell on a clean face, where a film that grows is crowded and rough. Energies are electronic, with no zero-point energy unless they say so. The slab is Zr18Si36, with its lowest 30 atoms held, in a cell of 0.92 nm² by 22.5 Å, with a dipole correction. Its k-mesh is 2×2 shifted for structures and 3×3 for energies, which are extrapolated from a Gaussian smearing of 0.2 eV. Each energy had a search for lower electronic states. rev-vdW-DF2's also tested for a magnet, and the other methods have spin only where it found one. Free molecules and solids were relaxed in rev-vdW-DF2 too, in cells and meshes of their own, and each method has one cutoff for them and the slab. Atoms count as bonded within 1.22 times the sum of their covalent radii plus 0.1 Å, and hollows of different stacking aren't told apart. Wavenumbers are with the slab held still, so by the reduced mass the stretch of a bond to one of its atoms is too low, by up to about half where that atom is much the lighter.", "search": "The learned potential PET-MAD relaxed 40 starts, which were made by docking it at random sites. Another learned potential relaxed 48 more starts. DFT relaxed 2 of the proposed structures.", "known_errors": ["Against 9 binding energies of H, O and small molecules on Ru, Rh and Ir, derived from measurements, the mean absolute error was 0.33 eV (29% of the mean size) in rev-vdW-DF2, 0.49 (43%) in r²SCAN+rVV10, 0.33 (29%) in optB88-vdW and 0.29 (25%) in RPBE. In rev-vdW-DF2, all of them were too strong. RPBE's error is mostly that of NH₃ and two alkanes, which it binds too weakly or not at all. In rev-vdW-DF2, 7 differences between them of over 0.2 eV (0.61 on average) were 25% off, and 100% had the right sign. So rev-vdW-DF2 missed our pass mark (0.2 eV and 25%, with differences under 50% off and 85% right in sign). Trends between faces are barely tested. No measured case had a halogen, a precursor or a large ligand, or was on Mo or a compound.", "A random 75 early fragments were searched again, about three times as hard and from another seed. In rev-vdW-DF2 that found a state over 0.1 eV lower (3% of a mean formation energy) in 6 of them, by at most 0.8 eV. The larger ones among them had had about 50 to 65 starts on PET-MAD, where later ones have 112."], "first_starts_that_became_something_else_on_PET-MAD": {"2 I*": 40}, "outcome": "No minimum was found in which it stays whole. In rev-vdW-DF2 the lowest of its starts relaxed to 2 I*.", "run_times": ["a search for a fragment's poses with the learned potential PET-MAD (56 atoms): 152 s on 16 vCPUs (Intel Xeon).", "relaxations with a learned potential, and not DFT (56 atoms): 11 s on one shared H100.", "rev-vdW-DF2 relaxation of a slab, 3 runs (54 to 56 atoms): 18 to 61 s each on 16 vCPUs (AMD EPYC).", "rev-vdW-DF2 single point on a slab, with a search for lower electronic states, 2 runs (54 atoms): 11 to 236 s each on 16 vCPUs (AMD EPYC, Intel Xeon).", "r²SCAN+rVV10 single point on a slab, with a search for lower electronic states (54 atoms): 40 s on 16 vCPUs (AMD EPYC).", "optB88-vdW single point on a slab, with a search for lower electronic states (54 atoms): 50 s on 16 vCPUs (Intel Xeon).", "RPBE single point on a slab, with a search for lower electronic states (54 atoms): 12 s on 16 vCPUs (AMD EPYC)."]}